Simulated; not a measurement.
{"formula": "Ba2TeSe2", "space_group": "I4/mmm", "property": "point defect", "of": {"defect": "O on Se's site"}, "method": {"name": "HSE06 supercell at one k-point, with the atoms held where r²SCAN+rVV10 left them after a search in PBEsol, and corrected for its size", "program": "VASP 6.6.1, with our DFT code for the band gap and the permittivities, and pydefect 0.10.1 for the correction", "known_error": "This sort of defect wasn't checked systematically, but donors' levels deeper than 0.1 eV were 0.3 eV from measured ones on average, and anion vacancies' 0.5 eV; it binds localised holes less deeply than our study in r²SCAN, by up to 2 eV in the widest gaps."}, "notes": ["Charges from +2 to −2 were calculated, in a supercell of 50 atoms whose images lie 11.0 Å apart. There, at one mean-value k-point, away from Γ, VASP relaxed 20 defect structures with PBEsol, and then, with r²SCAN+rVV10, the best at each charge that the defect held. A relaxation stops, often at its first step in the second functional, once it is predicted to gain under 4 meV more in the first or 8 meV in the second, and that gain is counted. One that runs out of steps may have up to 50 meV left. The size correction (after Kumagai and Oba) uses a static permittivity of 12 to 27 by axis.", "An electron that might trap itself beside it wasn't sought. Only the nearest neighbours are listed, so longer bonds may be left out.", "The remaining notes are on the crystal's structure and ground state.", "The gap in r²SCAN+rVV10 is typically 20 to 30% too narrow, by our tests."], "caution": "Some of these results are doubtful; see the notes after them.", "values": {"host_band_gap_eV": 1.97, "stable_charges": null, "transition_levels": [{"charges": "0/-2", "above_valence_band_eV": null, "below_conduction_band_eV": null}]}, "structure": {"cell": {"a": 4.527, "c": 16.624}, "sites": [["Ba", "4e", 0, 0, 0.3676], ["Te", "2a", 0, 0, 0], ["Se", "4e", 0, 0, 0.1709]], "relaxed_in": "r²SCAN+rVV10", "starting_structure": "a calculated one from the Alexandria database"}, "ground_state": {"method": "r²SCAN+rVV10", "program": "our DFT code", "energy_above_hull_meV_per_atom": 30, "magnetic_order": "none"}, "notes_on_the_results": {"notes": ["VASP then ran HSE06 on four of the defect's structures and on the perfect cell, with the atoms held. Those are the states that were stable in r²SCAN or might become so, and the hybrid hasn't tested any other charge. The valence-band top is the perfect cell's highest level, moved by r²SCAN's step from its k-point to the true top, and the gap of 2.0 eV is HSE06's by our DFT code. These values leave out spin–orbit coupling, which narrows the ground state's gap by 0.09 eV.", "The study in r²SCAN has these doubts. At a charge of −2, but for the move of the conduction-band bottom to HSE06's, electrons are bound hardly more deeply than in the perfect crystal, if at all, and may lie on the host. So that charge isn't counted. Whether a charge more negative than 0 is stable isn't known, since that turns on an energy that this method can't give. The hybrid ran only on its structures, so a level beside a charge of −2 isn't settled here either.", "As the Fermi level rises through the gap, the defect's charge seems to go from 0 to −2. (0/−2) isn't settled, and came out 1.46 eV above the valence-band top and 0.51 eV below the conduction-band bottom. It takes more than one electron at once (negative U), and there the charge −1 lies 0.26 eV higher. No positive state was found to be stable in the gap.", "Counting from the valence-band top, the study from r²SCAN+rVV10's energies, in the same gap, has (+1/0) at 0.00 eV; (0/−2) at 1.44 eV. That study's energy at a charge of +1 isn't plain r²SCAN's, whose self-interaction tends to spread a carrier. The trapped hole's energy is taken from its orbital, as calculated in the same structure without that carrier. Not all of that study's levels are settled.", "At a charge of 0, it has 1 Te at 2.28 Å and 3 Ba at 2.58 to 2.83 Å, where Se had 1 Te at 2.84 Å and 5 Ba at 3.27 Å (of which 2 Ba are now 3.52 Å away), and lies 0.4 Å off the site, and one Ba atom has moved 0.8 Å towards the defect's site. At a charge of −2, it has 3 Ba at 2.38 to 2.45 Å, where Se had 1 Te at 2.84 Å and 5 Ba at 3.27 Å (of which 2 Ba are now 4.22 to 4.26 Å away and 1 Te is now 3.41 Å away), and lies 1.1 Å off the site.", "In HSE06 some of the charge is in a band at a charge of +1, so that state is left out."]}, "run_times": {"this_property": ["Our DFT code, r²SCAN single point, 2 runs (5 atoms): 6 s (75 k-points) and 6 s (243 k-points) on 4 vCPUs (AMD EPYC).", "Our DFT code, r²SCAN single point with band energies, 3 runs (5 atoms, 75 k-points): from 7 s (bands at 16 k-points) to 11 s (bands at 56 k-points) on 4 vCPUs (AMD EPYC), summing to 25 s.", "Our DFT code, HSE06 single point with band energies (5 atoms, 75 k-points, bands at 5 k-points): 60 s on 16 vCPUs (Intel Xeon).", "Our DFT code, r²SCAN single point with band energies (5 atoms, 147 k-points, bands at 4 k-points): 6 s on 4 vCPUs (Intel Xeon).", "Our DFT code, r²SCAN DFPT Γ-point phonons, permittivity and Born charges with their ground state (5 atoms, 100 k-points, 600-point k-mesh for the density and further k-points of its own for the field's response): 98 s on 4 vCPUs (Intel Xeon).", "pydefect, finite-size charge corrections, 38 runs: 2 to 5 s each on 4 vCPUs (AMD EPYC), summing to 2.1 min.", "Its runs, timed or not, include those on the perfect crystal, and the semilocal search for the defect's structures."]}}